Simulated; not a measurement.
{"formula": "Na2BaU2S7", "space_group": "I4/mmm", "property": "magnetic ground state among collinear orders", "method": {"name": "r²SCAN+rVV10", "program": "dft", "known_error": "On compounds of Ce, Yb and the actinides in our tests, it told rightly whether a magnet has a net moment or is an antiferromagnet in 29 of 41, and gave moments to 30 of 43 that have no magnetic order. Its competing phases and elements may have used any of our builds. Put on one zero, their energies agreed within 0.13 meV per atom in nine of ten, but about one magnetic run in fifty ended in another state."}, "notes": ["The moments are spins alone, and a site's is that within a sphere whose radius is about 0.4 of its atom's shortest bond.", "A label such as S2 counts that element's sites, in the structure's order.", "The values with spin–orbit coupling rest on a further run, with no atom moved and the spins started along c. All the others leave it out. A small change in an actinide's spin doesn't show that the coupling matters little.", "A partly filled 5f shell has several states in r²SCAN, and a calculation can end in one that is up to 0.1 eV per atom above the lowest, with another gap and another ranking of the magnetic orders.", "The moments on uranium are the spins alone, without the orbital moment, which opposes the spin and is usually as large or larger. The real moments on uranium, and their order, may be quite different, or they may vanish.", "r²SCAN puts the filled 5f levels of uranium too high and the empty ones too low, so the real gap may be much wider than r²SCAN's.", "With spin–orbit coupling a gap in r²SCAN+rVV10 is usually too narrow, so it needn't be nearer the real one than the gap without."], "caution": "Some of these results are doubtful; see the notes after them.", "values": {"magnetic_order": "antiferromagnetic", "kind_of_order_is_decided_in_this_method": true, "net_moment_μB_per_formula_unit": 0.0, "site_moments_μB": {"U": [1.17, -1.17], "S2": [0.06, -0.06]}, "with_spin_orbit": {"sizes_of_spin_moments_μB": {"U": 1.07}}, "without_it_on_the_same_k_points": {"sizes_of_spin_moments_μB": {"U": 1.17}}, "list_of_orders": [{"order": "the ground state's order (spins opposed in all of the U–U pairs at 5.14 Å, all at 5.25 Å and half at 7.28 Å)", "energy_meV_per_magnetic_atom": -286}, {"order": "spins opposed in all of the U–U pairs at 5.14 Å, half at 5.25 Å and half at 7.28 Å", "energy_meV_per_magnetic_atom": -280}, {"order": "spins opposed in all of the U–U pairs at 5.14 Å, none at 5.25 Å and none at 7.28 Å", "energy_meV_per_magnetic_atom": -275}, {"order": "spins opposed in none of the U–U pairs at 5.14 Å, all at 5.25 Å and half at 7.28 Å", "energy_meV_per_magnetic_atom": -275}, {"order": "parallel spins", "energy_meV_per_magnetic_atom": 0}]}, "structure": {"cell": {"a": 5.265, "c": 22.601}, "sites": [["Na", "4d", 0, 0.5, 0.25], ["Ba", "2a", 0, 0, 0], ["U", "4e", 0, 0, 0.3859], ["S", "2b", 0, 0, 0.5], ["S", "4e", 0, 0, 0.2764], ["S", "8g", 0, 0.5, 0.104]], "relaxed_in": "r²SCAN+rVV10", "starting_structure": "a calculated one from the Alexandria database"}, "ground_state": {"method": "r²SCAN+rVV10", "program": "dft", "energy_above_hull_meV_per_atom": 70}, "notes_on_the_results": {"notes": ["By their coarse meshes of k-points, the list's energies can be several meV off.", "Spins are opposed in all of the U–U pairs at 5.16 Å and in all at 5.27 Å. The pairs that S bridges at over 140° are U–S–U at 5.16 Å (180°) and 5.27 Å (170°), all opposed.", "This is the lowest state found from 12 collinear starts. The list's distances and energies, per U, are from rougher runs with fewer k-points, on the structure to which parallel spins first relaxed. With the two compared states relaxed and with the full k-points, this state lies 282 meV per U below parallel spins. The list leaves out further states, from −275 up. In the list, the state at 0 is a metal.", "The starting structure's symmetry leaves electrons in a partly filled degenerate level, which this order's lower symmetry splits. Parallel spins weren't found with it split alike, so the difference between the two isn't a coupling of spins alone.", "Spin–orbit coupling, which the search of orders leaves out, splits an f shell's levels by itself, so the real crystal may gain nothing by distorting."]}}